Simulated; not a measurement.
{"formula": "Y7Zn", "space_group": "P4/mmm", "property": "magnetic ground state among collinear orders", "method": {"name": "r²SCAN", "program": "our DFT code", "known_error": "On metals with no moment on V to Ni or in an f shell in our tests, it told rightly whether a magnet has a net moment or is an antiferromagnet in 4 of 7, gave moments to 7 of 18 that have no magnetic order, and made weak magnets' moments several times too large. Its competing phases and elements may have used any of our builds. Put on one zero, their energies agreed within 0.13 meV per atom in nine of ten, but about one magnetic run in fifty ended in another state."}, "notes": ["The moments are spins alone, and a site's is that within a sphere whose radius is about 0.4 of its atom's shortest bond.", "A label such as Y1 counts that element's sites, in the structure's order."], "caution": "Some of these results are doubtful; see the notes after them.", "values": {"magnetic_order": "antiferromagnetic", "kind_of_order_is_decided_in_this_method": true, "net_moment_μB_per_formula_unit": 0.0, "site_moments_μB": {"Y1": [0.29, -0.29], "Y4": [0.15, -0.15]}, "list_of_orders": [{"order": "the ground state's order (spins opposed in half of the Y1–Y1 pairs at 3.60 Å)", "energy_meV_per_magnetic_atom": -43}, {"order": "parallel spins (0.2 to 0.6 μB on Y)", "energy_meV_per_magnetic_atom": 0}]}, "structure": {"cell": {"a": 3.604, "c": 18.958}, "sites": [["Y", "1a", 0, 0, 0], ["Y", "2g", 0, 0, 0.2699], ["Y", "2h", 0.5, 0.5, 0.1362], ["Y", "2h", 0.5, 0.5, 0.4075], ["Zn", "1b", 0, 0, 0.5]], "relaxed_in": "r²SCAN", "starting_structure": "a calculated one from the Alexandria database"}, "ground_state": {"method": "r²SCAN", "program": "our DFT code", "energy_above_hull_meV_per_atom": 41}, "repeats": [{"of": "relaxation and ground state", "report": ["VASP relaxed Y₇Zn again in r²SCAN, from our DFT code's structure but with its own starting spins, with VASP's own PAW files and energies of the elements. Our DFT code's values are in brackets.", "It has space group P4/mmm, with a = 3.604 Å (3.604 Å), c = 18.990 Å (18.958 Å), and no atom shifted by more than 0.003 Å within the cell.", "Formation energy: −0.062 eV per atom (−0.061).", "Volume: 30.83 Å³ per atom (30.78).", "Net moment: 0.00 μB per formula unit (0.00).", "Largest site moment: 0.28 μB (0.29).", "Magnetism: antiferromagnetic, with no net moment. Spins are parallel out to 3.51 Å, and opposed in half of the Y1–Y1 pairs at 3.60 Å and in half of the Y4–Y4 pairs at 3.60 Å. The spins form (100) layers 1.8 Å apart, two up and two down. The moments within atomic spheres, whose radii are about 0.4 of each atom's shortest bond and so grow with it, are Y1 ±0.28, Y4 ±0.14 μB. DFT often gives a metal weak moments that the real one lacks, so these may not be real.", "This is the lowest state found from 19 collinear starts. On one structure close to the final one, rougher runs with fewer k-points give the states these energies in meV per magnetic atom, by the share of Y1–Y1 pairs that are opposed: this order (half at 3.60 Å), −46; parallel (0.6 μB on only 1/6 of the Y), −19.5; parallel (0.2 to 0.6 μB on Y), 0. With each relaxed and with the full k-points, this state lies 27 meV per magnetic atom below parallel spins. The atoms that count as magnetic here are 3/7 of the Y.", "VASP gave no result for the bands, so that hasn't been repeated."], "run_times": {"this_calculation": ["VASP, r²SCAN single point, 13 runs (light settings): from 3.6 min (8 atoms, 128 k-points) to 78 min (8 atoms, 128 k-points, spin-polarised) on 4 vCPUs, summing to 7.3 h.", "VASP, r²SCAN single point, 12 runs (spin-polarised): from 7.1 min (16 atoms, 64 k-points, light settings) to 3.4 h (32 atoms, 36 k-points, light settings) on 16 vCPUs, summing to 10 h.", "The learned potential PET-OMat, finite-difference Hessian to precondition DFT's relaxation, 6 runs: from 7 s (8 atoms) to 14 s (16 atoms) on 4 vCPUs (AMD EPYC), summing to 62 s.", "VASP, r²SCAN relaxation, 3 runs (spin-polarised): from 38 min (8 atoms, 98 k-points, 5 steps) to 2.3 h (16 atoms, 40 k-points, 6 steps) on 16 vCPUs, summing to 4.4 h.", "VASP, r²SCAN relaxation, 3 runs (16 atoms, spin-polarised): from 67 min (48 k-points, 3 steps) to 1.8 h (128 k-points, 3 steps) on 32 vCPUs (AMD EPYC), summing to 4.4 h.", "VASP, r²SCAN single point with band energies, 2 runs (16 atoms, 128 k-points, bands at 75 k-points, spin-polarised): 46 to 51 min each on 32 vCPUs (AMD EPYC).", "Together these used 458 vCPU-hours."]}}], "notes_on_the_results": {"notes": ["By their coarse meshes of k-points, the list's energies can be several meV off.", "Spins are parallel out to 3.51 Å, and opposed in half of the Y1–Y1 pairs at 3.60 Å and in half of the Y4–Y4 pairs at 3.60 Å. The spins form (100) layers 1.8 Å apart, two up and two down. DFT often gives a metal weak moments that the real one lacks, so this one's may not be real.", "This is the lowest state found from 19 collinear starts. The list's distances and energies, per magnetic atom, are from rougher runs with fewer k-points, on one structure close to the final one. With the two compared states relaxed and with the full k-points, this state lies 26 meV per magnetic atom below parallel spins. The atoms that count as magnetic here are 3/7 of the Y.", "In its magnetic order, a distortion shifts atoms by up to 0.02 Å, which is averaged out in the structure that is given."]}}